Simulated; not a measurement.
{"material": "amorphous SiO₂/largely crystalline HfO₂ with an oxide layer of 75% Th and 25% Mg", "family": "dipole layers between amorphous silica and largely crystalline hafnia", "design": {"dopant": "Th", "codopant": "Mg", "share": 25}, "added_cations_1e14_per_cm2": {"Mg": 1.81, "Th": 5.44}, "method": "Learned potentials made this structure. NEP89 quenched the two films, and PET-MAD relaxed them, and then, with every mass set to 25 u, melted the middle of the stack at 5000 K, held it at 3200 K for 4.5 ps, cooled it to 1400 K in 9 ps and then to 100 K, and relaxed it. r²SCAN at 500 eV (PAW, Γ point, dipole correction) then relaxed it for up to 12 steps, towards 0.12 eV/Å. Atoms tagged 0 stayed where the potentials put them, and those tagged 2 moved as one body. The undoped stacks' and crystalline oxides' values were calculated beforehand in the DFT code, with the same PAW files. A threshold shift is the vacuum step of a blank, which is the same stack with a layer of HfO₂, less this stack's.", "check_against_measurements": "This method missed its check: for six elements, differences between mean shifts were 0.32 V off, where 0.25 was allowed and predicting no change gives 0.44. That supports a large change's direction, and not its size. The other quantities are unchecked. No measured shift was compared for Th.", "limits": "There is no silicon channel, gate metal or fixed charge, and the layer was put at the interface by hand. The potentials have no explicit long-range electrostatics. PET-MAD's energies favour large dipoles more than r²SCAN's do, so it probably exaggerates differences between layers. The slab's free faces can set its gap. The melt's height is fixed by an assumed volume for each oxide, which the added thickness mostly repeats.", "note": "This is one small glass. Its step scatters from glass to glass by 0.6 to 1.2 V, depending on the layer, so only the mean of many is a prediction. A state's shares are as the DFT code divides it among the atoms, and another division would give other shares.", "zero_of_the_shifts": "The blank only adds HfO₂ to HfO₂, which should shift nothing, yet its vacuum step lies 0.26 ± 0.05 V from that of the stack with no layer, for an unknown cause. So the zero of these shifts is unsure by about that much, and those from the blank were mostly more negative than the measured ones.", "threshold_shift_of_all_cells_V": {"mean": -0.426, "standard_error": 0.066, "cells": 126, "mean_from_the_stack_with_no_layer": -0.151}, "r2SCAN": {"vacuum_step_hafnia_less_silica_eV": -0.512, "slab_gap_eV": 4.164, "highest_filled_state_shares": {"Si": 0.0, "O": 0.93, "Hf": 0.03, "Mg": 0.0, "Th": 0.04}, "lowest_empty_state_shares": {"Si": 0.0, "O": 0.43, "Hf": 0.32, "Mg": 0.0, "Th": 0.25}, "threshold_shift_V": -1.32, "largest_force_left_eV_per_angstrom": 0.118, "dopants": {"Mg": {"effective_coordination_number": 4.09, "oxygen_bond_angstrom": 2.019, "share_of_its_oxygens_on_Si": 0.44, "share_of_its_oxygens_on_Hf": 0.56}, "Th": {"effective_coordination_number": 5.17, "oxygen_bond_angstrom": 2.329, "share_of_its_oxygens_on_Si": 0.32, "share_of_its_oxygens_on_Hf": 0.75}}, "Si_O_Si_bridges": 42, "oxygens_on_one_Si": 12, "O_O_bonds": 0}, "structure_from_the_learned_potentials": {"cell_angstrom": [10.5, 10.5, 30.0], "elements": "Si O O O O Si O Si O O O O O O O O Si O O O O Si Si O Si Si Si Si O O O O O O O O O Si O O O Si Si O O O Si O Si Si Si Si O O Si O O O O O O O Si Si O O Si Si O Si O O Hf O O O Hf O O Hf O Hf Hf Hf O O O Hf Hf Hf O O O O O O O O O O O Hf O Hf Hf O O O Hf Hf O Hf O Hf O O O O O Hf Hf O O O O O Hf O O O O Hf Hf O Hf O O O O O O O Hf Hf Mg Th Th O O O O O Th Th O Mg O Th Th O O O O O O O", "tags": "1111100110011010000000000111011101111111110010011001101101101011000000012121111111212112121212121221222211211111112122222122211122122111222212221111111111111111111111", "positions_angstrom": [[1.602, 9.655, 11.826], [5.699, 3.582, 11.034], [0.101, 9.629, 12.54], [5.423, 7.033, 13.522], [4.107, 0.163, 10.7], [8.188, 0.898, 7.145], [1.486, 5.811, 5.496], [4.077, 0.648, 12.245], [0.301, 4.424, 16.773], [5.612, 6.841, 7.493], [10.018, 4.666, 8.756], [8.373, 3.483, 10.632], [4.56, 2.988, 15.995], [2.063, 1.444, 8.116], [3.06, 6.075, 15.593], [3.98, 1.221, 6.168], [5.26, 0.381, 6.739], [0.76, 6.857, 7.812], [5.217, 0.581, 8.339], [10.128, 4.132, 6.249], [8.543, 2.496, 7.472], [6.962, 6.324, 8.292], [1.515, 7.2, 6.406], [6.756, 0.891, 6.333], [4.861, 9.972, 9.447], [1.501, 4.718, 11.516], [9.728, 2.554, 10.805], [9.132, 10.186, 12.016], [9.312, 0.175, 6.171], [4.042, 2.219, 12.497], [7.218, 5.317, 12.27], [3.1, 4.372, 11.487], [3.102, 7.544, 6.619], [2.37, 8.269, 11.903], [5.374, 0.076, 13.02], [1.283, 5.495, 12.95], [6.253, 9.399, 10.065], [2.625, 9.56, 15.972], [1.42, 10.354, 10.367], [10.366, 1.788, 9.499], [6.735, 5.496, 9.676], [8.804, 2.099, 14.772], [1.259, 4.335, 6.21], [4.125, 8.691, 8.754], [1.364, 5.653, 10.185], [7.865, 5.227, 7.426], [2.407, 1.551, 6.486], [9.851, 6.512, 15.332], [6.226, 5.624, 13.558], [0.943, 5.465, 8.633], [9.067, 4.085, 7.505], [7.735, 9.171, 9.457], [1.699, 3.22, 14.807], [0.387, 9.993, 8.036], [6.77, 0.27, 13.866], [9.455, 3.477, 14.174], [1.448, 0.438, 5.79], [8.786, 9.314, 10.692], [5.931, 3.314, 19.753], [7.754, 7.709, 8.724], [0.458, 3.448, 11.441], [8.077, 10.421, 8.49], [7.07, 4.466, 10.891], [4.458, 3.699, 12.075], [0.643, 8.482, 5.853], [5.111, 9.277, 6.414], [0.287, 9.986, 6.412], [4.492, 8.036, 7.297], [2.027, 2.975, 5.752], [0.948, 0.635, 9.037], [1.867, 4.512, 7.713], [4.919, 4.597, 13.34], [8.403, 9.708, 22.965], [7.455, 4.678, 17.929], [4.522, 9.701, 24.451], [3.351, 2.753, 20.888], [7.575, 0.843, 20.199], [8.291, 2.45, 16.279], [0.501, 6.58, 20.282], [3.97, 6.67, 17.292], [5.871, 5.899, 20.362], [9.263, 7.85, 20.023], [0.568, 0.946, 24.062], [7.877, 6.21, 16.525], [7.288, 0.959, 22.682], [8.406, 6.219, 20.885], [5.981, 6.916, 17.033], [5.82, 0.954, 24.076], [2.172, 7.799, 20.05], [3.16, 6.192, 22.971], [0.496, 8.998, 19.722], [1.713, 9.694, 24.489], [3.205, 6.203, 20.872], [4.522, 6.195, 24.453], [7.214, 8.173, 19.281], [1.714, 6.191, 24.49], [4.146, 4.814, 18.174], [6.967, 6.207, 24.503], [1.717, 2.692, 24.489], [4.276, 7.938, 19.047], [4.572, 4.451, 22.488], [0.57, 7.944, 24.066], [4.568, 0.949, 22.49], [0.569, 4.444, 24.065], [0.329, 4.707, 14.76], [4.158, 1.514, 18.345], [4.525, 2.703, 24.445], [2.08, 6.856, 18.218], [7.591, 4.578, 19.983], [5.61, 8.007, 20.46], [1.96, 8.718, 14.697], [4.293, 4.545, 20.187], [1.34, 9.406, 17.0], [0.484, 5.557, 18.516], [9.815, 0.958, 22.478], [7.0, 0.835, 18.299], [9.82, 7.953, 22.483], [4.572, 7.944, 22.493], [9.772, 9.708, 24.436], [5.819, 4.454, 24.078], [8.405, 6.207, 22.971], [2.735, 0.632, 15.622], [7.29, 7.956, 22.685], [6.968, 2.705, 24.498], [6.965, 9.705, 24.495], [8.503, 9.709, 20.857], [0.331, 0.076, 18.419], [3.121, 9.525, 20.848], [2.041, 0.944, 22.674], [9.774, 6.202, 24.444], [8.176, 2.729, 20.905], [8.403, 2.708, 22.967], [3.158, 9.695, 22.972], [9.332, 6.801, 18.156], [3.81, 0.866, 20.185], [0.688, 1.71, 17.261], [9.817, 4.456, 22.482], [2.046, 7.942, 22.681], [7.29, 4.461, 22.687], [2.042, 4.443, 22.676], [9.515, 1.377, 19.304], [9.776, 2.704, 24.438], [5.821, 7.951, 24.08], [3.158, 2.696, 22.967], [9.632, 2.875, 17.622], [6.106, 2.765, 17.344], [6.455, 9.253, 17.273], [9.236, 9.722, 17.425], [5.708, 10.24, 20.338], [9.926, 0.88, 14.709], [7.436, 1.76, 13.896], [2.517, 0.254, 12.728], [9.96, 8.865, 15.542], [0.477, 2.737, 20.571], [3.97, 8.761, 16.439], [1.401, 1.337, 14.325], [7.996, 9.871, 13.156], [3.183, 7.027, 13.644], [2.586, 2.835, 16.949], [1.728, 1.044, 19.704], [7.886, 8.136, 15.895], [9.615, 4.119, 19.288], [6.47, 10.404, 15.396], [1.692, 3.977, 19.158], [9.305, 1.289, 11.757], [7.046, 5.344, 14.917]]}, "structure_after_r2SCAN": {"cell_angstrom": [10.5, 10.5, 30.0], "elements": "Si O O O O Si O Si O O O O O O O O Si O O O O Si Si O Si Si Si Si O O O O O O O O O Si O O O Si Si O O O Si O Si Si Si Si O O Si O O O O O O O Si Si O O Si Si O Si O O Hf O O O Hf O O Hf O Hf Hf Hf O O O Hf Hf Hf O O O O O O O O O O O Hf O Hf Hf O O O Hf Hf O Hf O Hf O O O O O Hf Hf O O O O O Hf O O O O Hf Hf O Hf O O O O O O O Hf Hf Mg Th Th O O O O O Th Th O Mg O Th Th O O O O O O O", "tags": "1111100110011010000000000111011101111111110010011001101101101011000000012121111111212112121212121221222211211111112122222122211122122111222212221111111111111111111111", "positions_angstrom": [[1.632, 9.573, 11.762], [5.699, 3.468, 10.932], [0.13, 9.516, 12.47], [5.527, 6.973, 13.472], [4.091, 0.179, 10.662], [8.188, 0.898, 7.145], [1.486, 5.811, 5.496], [4.087, 0.567, 12.235], [0.322, 4.291, 16.552], [5.612, 6.841, 7.493], [10.018, 4.666, 8.756], [8.346, 3.395, 10.522], [4.581, 2.838, 15.729], [2.063, 1.444, 8.116], [3.051, 5.913, 15.391], [3.98, 1.221, 6.168], [5.26, 0.381, 6.739], [0.76, 6.857, 7.812], [5.217, 0.581, 8.339], [10.128, 4.132, 6.249], [8.543, 2.496, 7.472], [6.962, 6.324, 8.292], [1.515, 7.2, 6.406], [6.756, 0.891, 6.333], [4.861, 9.972, 9.447], [1.536, 4.593, 11.418], [9.7, 2.495, 10.749], [9.168, 10.113, 11.977], [9.312, 0.175, 6.171], [4.151, 2.12, 12.562], [7.234, 5.215, 12.179], [3.076, 4.084, 11.29], [3.102, 7.544, 6.619], [2.43, 8.209, 11.736], [5.382, -0.101, 12.934], [1.396, 5.391, 12.833], [6.256, 9.402, 10.059], [2.645, 9.397, 15.752], [1.416, 10.356, 10.352], [10.343, 1.77, 9.43], [6.706, 5.456, 9.639], [8.808, 2.015, 14.531], [1.259, 4.335, 6.21], [4.125, 8.691, 8.754], [1.408, 5.622, 10.161], [7.865, 5.227, 7.426], [2.407, 1.551, 6.486], [9.84, 6.374, 15.085], [6.242, 5.526, 13.453], [0.943, 5.465, 8.633], [9.067, 4.085, 7.505], [7.736, 9.167, 9.451], [1.698, 3.073, 14.598], [0.387, 9.993, 8.036], [6.777, 0.172, 13.759], [9.458, 3.39, 13.931], [1.448, 0.438, 5.79], [8.819, 9.255, 10.647], [5.96, 3.126, 19.493], [7.754, 7.709, 8.724], [0.425, 3.397, 11.362], [8.077, 10.421, 8.49], [7.053, 4.374, 10.808], [4.456, 3.569, 11.971], [0.643, 8.482, 5.853], [5.111, 9.277, 6.414], [0.287, 9.986, 6.412], [4.492, 8.036, 7.297], [2.027, 2.975, 5.752], [0.948, 0.635, 9.037], [1.867, 4.512, 7.713], [4.859, 4.617, 13.138], [8.439, 9.523, 22.694], [7.494, 4.512, 17.731], [4.558, 9.516, 24.18], [3.389, 2.562, 20.621], [7.628, 0.676, 19.939], [8.323, 2.349, 16.044], [0.532, 6.424, 20.047], [3.978, 6.471, 17.078], [5.899, 5.7, 20.13], [9.297, 7.693, 19.748], [0.604, 0.762, 23.791], [7.845, 6.063, 16.365], [7.324, 0.774, 22.41], [8.44, 6.056, 20.613], [5.97, 6.733, 16.829], [5.856, 0.769, 23.804], [2.2, 7.64, 19.814], [3.196, 6.007, 22.7], [0.536, 8.836, 19.48], [1.749, 9.509, 24.218], [3.246, 6.021, 20.602], [4.558, 6.011, 24.181], [7.233, 7.971, 19.013], [1.75, 6.006, 24.218], [4.191, 4.622, 17.915], [7.003, 6.023, 24.232], [1.753, 2.508, 24.217], [4.334, 7.778, 18.794], [4.608, 4.266, 22.216], [0.606, 7.76, 23.795], [4.604, 0.764, 22.219], [0.605, 4.259, 23.794], [0.358, 4.58, 14.56], [4.233, 1.326, 18.057], [4.561, 2.518, 24.173], [2.11, 6.692, 17.987], [7.626, 4.391, 19.769], [5.653, 7.773, 20.226], [1.977, 8.57, 14.478], [4.32, 4.348, 19.929], [1.389, 9.226, 16.792], [0.52, 5.399, 18.297], [9.851, 0.774, 22.207], [7.071, 0.702, 18.051], [9.856, 7.768, 22.211], [4.608, 7.759, 22.222], [9.808, 9.523, 24.165], [5.855, 4.269, 23.806], [8.441, 6.022, 22.7], [2.756, 0.468, 15.417], [7.326, 7.771, 22.414], [7.004, 2.52, 24.226], [7.001, 9.52, 24.223], [8.524, 9.522, 20.588], [0.376, -0.09, 18.169], [3.158, 9.36, 20.583], [2.077, 0.759, 22.403], [9.81, 6.017, 24.173], [8.203, 2.55, 20.647], [8.439, 2.523, 22.695], [3.194, 9.51, 22.701], [9.39, 6.647, 17.888], [3.886, 0.681, 19.906], [0.707, 1.555, 16.997], [9.853, 4.271, 22.21], [2.082, 7.758, 22.41], [7.326, 4.276, 22.415], [2.078, 4.259, 22.404], [9.586, 1.199, 19.093], [9.812, 2.519, 24.167], [5.857, 7.766, 23.808], [3.194, 2.511, 22.696], [9.677, 2.727, 17.374], [6.152, 2.606, 17.074], [6.379, 9.112, 17.114], [9.291, 9.559, 17.227], [5.744, 10.052, 20.022], [9.905, 0.792, 14.47], [7.419, 1.672, 13.674], [2.521, 0.179, 12.666], [9.928, 8.657, 15.348], [0.57, 2.559, 20.294], [3.996, 8.593, 16.188], [1.36, 1.199, 14.201], [8.014, 9.755, 13.088], [3.266, 6.935, 13.484], [2.64, 2.664, 16.713], [1.811, 0.878, 19.404], [7.853, 8.0, 15.755], [9.679, 3.948, 19.067], [6.49, 10.395, 15.302], [1.773, 3.838, 18.917], [9.319, 1.208, 11.681], [7.019, 5.111, 14.798]]}, "run_times": ["melt and quench of 2 cells with the learned potential PET-MAD, 64 runs (166 atoms): 3,061 to 6,061 s each on 4 vCPUs (AMD EPYC, Intel Xeon).", "r²SCAN relaxation, 127 runs (166 atoms): 162 to 914 s each on 16 vCPUs (AMD EPYC, Intel Xeon).", "HSE06 single point, 4 runs (166 atoms): 492 to 948 s each on 16 vCPUs (AMD EPYC, Intel Xeon)."]}